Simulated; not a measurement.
{"formula": "La2Ni2GeSi", "space_group": "P-6m2", "property": "surface energy and work function", "of": {"face": "(0 0 0 1)", "terminations": ["half a plane of La, with NiSi at 2.15 Å beneath it as cut", "half a plane of La, with NiGe at 2.19 Å beneath it as cut"]}, "method": {"name": "r²SCAN on a slab", "program": "dft", "known_error": "In our r²SCAN tests, work functions were 0.2 eV too low on average and up to 0.7 (37 faces of 16 crystals), and five elements' mean surface energies within 21% of measurement; compounds' are untested."}, "notes": ["The slab has no spin, so any moment that Ni would take up at the face is left out.", "The surface stress is rough: in our test on one face of a metal, it went from 0.8 to 1.9 N/m with the mesh and the thickness.", "The cut leaves half of one plane on each side, and a face that ends in a whole plane can have very different values.", "The cut breaks 20.8 La–Ni (3.19 to 3.22 Å), 10.4 La–Ge (3.22 Å) and 10.4 La–Si (3.19 Å) bonds per nm², for the two new faces together.", "The slab's two sides differ, so its energy and stress are their means, and any pair of numbers is in the order of the terminations.", "The slab is bare and stoichiometric. A learned potential (PET-OMat) chose its cut and starting positions, from which r²SCAN relaxed it, with its middle held. A reconstruction may have been missed, and no other thickness was tried."], "structure": {"cell": {"a": 4.085, "c": 8.692}, "sites": [["La", "2g", 0, 0, 0.2475], ["Ni", "1c", "1/3", "2/3", 0], ["Ni", "1f", "2/3", "1/3", 0.5], ["Ge", "1d", "1/3", "2/3", 0.5], ["Si", "1e", "2/3", "1/3", 0]], "relaxed_in": "r²SCAN", "starting_structure": "a calculated one from the Open Quantum Materials Database", "slab": {"atoms": 24, "thickness_A": 17.4, "surface_cell": {"a": 4.08, "b": 7.07, "gamma": 90.0}}}, "values": {"mean_surface_energy_J_per_m2": 1.4, "work_function_eV": [1.7, 1.7], "mean_tensile_surface_stress_averaged_over_directions_N_per_m": 0.2, "outer_atoms_move_out_from_slab_middle_A": [{"La": -0.45}, {"La": -0.45}]}, "ground_state": {"method": "r²SCAN", "program": "dft", "energy_above_hull_meV_per_atom": 46, "magnetic_order": "none"}, "notes_on_the_results": {"notes": ["Another cut of this face gives 1.43 J/m², as the mean of its two sides."]}, "run_times": {"this_property": ["The learned potential PET-OMat, first guess at the structure, which DFT may not use (6 atoms): 13 s on 4 vCPUs (AMD EPYC).", "The learned potential PET-OMat, screening and relaxations of candidate slabs, 3 runs (at most 112 atoms): from 27 s (1 face) to 3.7 min (13 faces) on 16 vCPUs (AMD EPYC), summing to 5.0 min.", "r²SCAN relaxation in a fixed cell, 5 runs (cell with vacuum): from 20 s (12 atoms, 81 k-points, 5 steps) to 3.2 min (24 atoms, 54 k-points, 5 steps) on 16 vCPUs (Intel Xeon), summing to 8.8 min.", "r²SCAN single point, 5 runs: from 55 s (12 atoms, 896 k-points) to 1.9 min (24 atoms, 98 k-points, cell with vacuum) on 16 vCPUs (Intel Xeon), summing to 7.4 min.", "r²SCAN single point, 4 runs: from 26 s (6 atoms, 1,568 k-points) to 3.0 min (6 atoms, 1,680 k-points) on 4 vCPUs (Intel Xeon), summing to 6.1 min.", "Together these used 6.1 vCPU-hours.", "These runs were for 5 cuts of its faces together."]}}